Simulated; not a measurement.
{"formula": "CuRhCl4", "space_group": "P-1", "property": "orbital make-up of the electronic states", "method": {"name": "r²SCAN+rVV10, with Löwdin's projections of the states", "program": "our DFT code", "known_error": "In our tests on 61 crystals, our DFT code and VASP agreed within 0.05 eV on a centre and 1 point on a share nine times in ten, but another choice of orbitals often changes a share by 10 to 60% of itself, and typically moves a centre by 0.1 eV, or by 0.3 for an early metal's d and 0.7 for a metal's p."}, "notes": ["Our DFT code projects the states on free atoms' orbitals, made orthogonal by Löwdin's method, and our own script averages over energy, so counts and shares are approximate.", "A shell's centre is the mean energy of the middle 80% of its filled states, over all its element's atoms, and its marks are the means around their 10% and 90% points. Its count includes its share of the bonds, so a formally empty shell has one too.", "Energies are from the valence-band top, and states are counted down to −12 eV, or −17 for Cl 3p. A shell may have gaps between its marks, so its centre is a mean and needn't be a level. Weight in a distant band can pull a mark far out, and the centre too.", "The shares of the highest filled and the lowest empty state are means over any states that are degenerate with them. Those within 0.3 eV can differ, since a flatter band nearby can outweigh that state.", "The rest of the states lies in shells that aren't named, such as most elements' outer s, or in no orbital, as between the atoms. Most metals' empty p shells aren't projected on, so their neighbours' counts and shares take in part of that weight.", "The remaining notes are on the crystal's structure and ground state.", "r²SCAN binds monovalent Cu in halides too weakly against divalent Cu and the metal, by 0.3 to 0.5 eV for each Cu atom in our tests against measurement. So it makes the real CuCl, CuBr and CuI unstable, and halides with less Cu too stable.", "r²SCAN+rVV10 puts Cu's and Ag's filled d levels too high, so such a compound's gap is typically 1 to 2 eV too narrow, and can close."], "caution": "The crystal's structure or ground state is in some doubt; see the notes after the results.", "structure": {"cell": {"a": 6.062, "b": 6.174, "c": 7.706, "alpha": 104.82, "beta": 103.26, "gamma": 111.37}, "sites": [["Cu", "2i", 0.2474, 0.2267, 0.1343], ["Rh", "2i", 0.3049, 0.057, 0.6243], ["Cl", "2i", 0.067, 0.2811, 0.6225], ["Cl", "2i", 0.1738, 0.9214, 0.8576], ["Cl", "2i", 0.3337, 0.6054, 0.1319], ["Cl", "2i", 0.472, 0.1899, 0.3966]], "relaxed_in": "r²SCAN+rVV10", "starting_structure": "a calculated one from the Alexandria database"}, "values": {"filled_shells": {"Cu 3d": {"electrons_per_atom": 9.7, "centre_eV": -0.99, "lower_mark_eV": -3.2, "upper_mark_eV": -0.2}, "Rh 4d": {"electrons_per_atom": 7.7, "centre_eV": -2.81, "lower_mark_eV": -5.8, "upper_mark_eV": -0.9}, "Cl 3p": {"electrons_per_atom": 5.4, "centre_eV": -4.03, "lower_mark_eV": -6.0, "upper_mark_eV": -1.3}}, "shares_within_0.3_eV_of_the_valence_band_top_percent": {"Cu 3d": 62, "Cl 3p": 27, "Rh 4d": 9, "the rest": 2}, "shares_within_0.3_eV_of_the_conduction_band_bottom_percent": {"Rh 4d": 52, "Cl 3p": 38, "Cu 3d": 4, "the rest": 7}, "shares_of_the_highest_filled_state_percent": {"Cu 3d": 59, "Cl 3p": 29, "Rh 4d": 11, "the rest": 1}, "shares_of_the_lowest_empty_state_percent": {"Rh 4d": 53, "Cl 3p": 36, "Cu 3d": 3, "the rest": 8}}, "ground_state": {"method": "r²SCAN+rVV10", "program": "our DFT code", "energy_above_hull_meV_per_atom": 11, "magnetic_order": "none"}, "notes_on_the_results": {"notes": ["The remaining notes are on the crystal's structure and ground state.", "The crystal's relaxation moved far from the starting structure.", "The crystal's strongest bonds, judged by their lengths, formed layers before its relaxation, and now form a three-dimensional network."]}, "run_times": {"this_property": ["Our DFT code, r²SCAN+rVV10 single point with density of states (12 atoms, 100 k-points, 968-point k-mesh for the density of states): 75 s on 16 vCPUs (Intel Xeon)."]}}